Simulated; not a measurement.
{"material": "amorphous SiO₂/largely crystalline HfO₂ with an oxide layer of 75% Ti and 25% Ho", "family": "dipole layers between amorphous silica and largely crystalline hafnia", "design": {"dopant": "Ho", "codopant": "Ti", "share": 75}, "added_cations_1e14_per_cm2": {"Ho": 1.81, "Ti": 5.44}, "method": "Learned potentials made this structure. NEP89 quenched the two films, and PET-MAD relaxed them, and then, with every mass set to 25 u, melted the middle of the stack at 5000 K, held it at 3200 K for 4.5 ps, cooled it to 1400 K in 9 ps and then to 100 K, and relaxed it. r²SCAN in our DFT code at 500 eV (PAW, Γ point, dipole correction) then relaxed it for up to 12 steps, towards 0.12 eV/Å. Atoms tagged 0 stayed where the potentials put them, and those tagged 2 moved as one body. The undoped stacks' and crystalline oxides' values were calculated beforehand in our DFT code, with the same PAW files. A threshold shift is the vacuum step of a blank, which is the same stack with a layer of HfO₂, less this stack's. The learned potential is poor for open 4f shells, so it melted Y in place of Ho, and only the DFT relaxation tells the two apart. There Ho is trivalent, with its 4f electrons held in the core, so their levels are left out of the gap.", "check_against_measurements": "This method missed its check: for six elements, differences between mean shifts were 0.32 V off, where 0.25 was allowed and predicting no change gives 0.44. That supports a large change's direction, and not its size. The other quantities are unchecked. No measured shift was compared for Ho. Measured with Ti alone, in other stacks: about +0.25 V for 1 nm of its oxide (Maeng et al., Applied Physics Letters 96, 082905, 2010).", "limits": "There is no silicon channel, gate metal or fixed charge, and the layer was put at the interface by hand. The potentials have no explicit long-range electrostatics. PET-MAD's energies favour large dipoles more than r²SCAN's do, so it probably exaggerates differences between layers. The slab's free faces can set its gap. The melt's height is fixed by an assumed volume for each oxide, which the added thickness mostly repeats.", "note": "This is one small glass. Its step scatters from glass to glass by 0.6 to 1.2 V, depending on the layer, so only the mean of many is a prediction. A state's shares are as our DFT code divides it among the atoms, and another division would give other shares.", "caution": "Some of these results are doubtful; see the notes after them.", "zero_of_the_shifts": "The blank only adds HfO₂ to HfO₂, which should shift nothing, yet its vacuum step lies 0.26 ± 0.05 V from that of the stack with no layer, for an unknown cause. So the zero of these shifts is unsure by about that much, and those from the blank were mostly more negative than the measured ones. This layer's mean shift is negative from the blank and positive from the stack with no layer, so the calculation doesn't show which way it moves a threshold.", "threshold_shift_of_all_cells_V": {"mean": -0.212, "standard_error": 0.063, "cells": 127, "mean_from_the_stack_with_no_layer": 0.057}, "r2SCAN": {"vacuum_step_hafnia_less_silica_eV": -1.346, "slab_gap_eV": 3.336, "highest_filled_state_shares": {"O": 0.94, "Si": 0.0, "Hf": 0.03, "Ti": 0.02, "Ho": 0.01}, "lowest_empty_state_shares": {"O": 0.22, "Si": 0.01, "Hf": 0.01, "Ti": 0.76, "Ho": 0.0}, "threshold_shift_V": -0.247, "largest_force_left_eV_per_angstrom": 0.1, "dopants": {"Ho": {"effective_coordination_number": 5.34, "oxygen_bond_angstrom": 2.23, "share_of_its_oxygens_on_Si": 0.17, "share_of_its_oxygens_on_Hf": 0.58}, "Ti": {"effective_coordination_number": 4.17, "oxygen_bond_angstrom": 1.846, "share_of_its_oxygens_on_Si": 0.29, "share_of_its_oxygens_on_Hf": 0.48}}, "Si_O_Si_bridges": 44, "oxygens_on_one_Si": 8, "O_O_bonds": 0}, "structure_from_the_learned_potentials": {"cell_angstrom": [10.5, 10.5, 29.0], "elements": "O O O Si O Si O Si O O O Si Si O Si O Si O O Si O O O Si Si O O O Si Si O Si O Si O Si O Si O Si O O Si O Si O O O O Si O O O O O O O O O O Si O Si O Si O O O O O Si O O O O O Hf O Hf Hf Hf Hf O O O O Hf O O Hf O O Hf O O Hf O O Hf O O O Hf O O O O Hf O Hf Hf O O O Hf O Hf O Hf O Hf O O Hf O O O O O O O O O O Hf Hf O Hf O Hf O O Hf O O Ti O Ho Ti Ti O O Ti O O Ti O O O Ho O O O Ti O O O", "tags": "00010110010111000001011011011100011010101001101101001010110000110101000111112111221121212222221222112111212122122211121211122221211211212212211211111111111111111111111", "positions_angstrom": [[5.747, 2.725, 7.652], [1.735, 3.892, 5.683], [0.318, 4.396, 7.83], [6.434, 2.857, 9.138], [6.294, 5.914, 7.512], [4.626, 3.095, 11.74], [1.521, 4.237, 10.201], [0.259, 4.372, 6.202], [9.318, 0.576, 5.422], [5.02, 1.704, 12.463], [5.131, 6.697, 5.416], [9.564, 8.823, 11.464], [0.534, 5.086, 9.27], [0.183, 3.126, 12.138], [8.843, 1.992, 6.082], [10.344, 5.91, 5.799], [7.461, 5.685, 8.614], [9.013, 8.357, 6.062], [1.593, 8.544, 7.786], [4.76, 8.306, 11.968], [6.5, 4.325, 5.461], [5.073, 8.723, 10.386], [10.402, 9.192, 12.862], [5.953, 2.95, 6.063], [1.308, 8.106, 9.292], [5.506, 6.931, 12.364], [3.918, 0.04, 8.649], [9.681, 5.295, 10.095], [8.577, 5.918, 11.086], [4.068, 8.923, 9.089], [9.634, 3.344, 5.592], [9.035, 6.769, 6.264], [1.346, 0.962, 8.454], [1.591, 3.864, 11.781], [5.197, 4.348, 12.58], [6.416, 5.857, 5.883], [0.128, 8.74, 10.22], [2.049, 9.017, 6.303], [7.197, 1.49, 9.667], [10.226, 0.905, 8.485], [7.325, 6.316, 10.098], [4.352, 7.884, 7.755], [3.193, 3.701, 6.411], [1.201, 6.53, 9.145], [5.371, 5.704, 13.459], [0.735, 9.336, 5.446], [2.711, 8.56, 9.902], [5.327, 0.508, 15.112], [9.304, 1.963, 7.651], [8.359, 1.03, 10.727], [8.743, 6.346, 7.836], [9.842, 10.011, 7.758], [8.412, 4.742, 12.175], [4.4, 3.028, 5.498], [5.22, 9.455, 13.055], [3.531, 5.275, 6.892], [1.687, 5.052, 12.886], [9.017, 7.33, 11.733], [7.236, 1.981, 5.747], [2.794, 10.474, 6.411], [9.833, 9.723, 6.158], [7.792, 6.409, 5.308], [9.127, 3.319, 12.633], [8.313, 2.061, 11.957], [3.943, 6.858, 6.519], [9.81, 1.112, 10.01], [7.516, 4.09, 8.931], [8.389, 9.946, 11.233], [2.828, 7.73, 5.705], [3.059, 2.506, 7.534], [2.815, 0.906, 7.763], [5.265, 3.178, 10.229], [0.198, 10.405, 18.633], [4.15, 2.896, 18.023], [9.747, 2.428, 17.567], [2.281, 7.914, 20.092], [0.51, 5.571, 23.261], [5.728, 5.502, 19.96], [5.718, 4.172, 18.436], [0.551, 1.862, 19.154], [2.261, 8.235, 22.157], [7.509, 5.572, 23.261], [1.733, 2.193, 17.432], [0.575, 7.697, 18.174], [7.511, 6.824, 21.678], [9.43, 8.574, 16.199], [9.259, 8.235, 22.16], [5.799, 2.78, 20.05], [7.508, 4.1, 21.874], [5.756, 2.984, 22.163], [0.509, 9.35, 21.874], [9.258, 4.424, 23.689], [7.511, 0.319, 23.267], [7.507, 1.573, 21.686], [2.347, 9.961, 16.64], [0.509, 0.318, 23.268], [5.764, 9.672, 23.689], [2.259, 4.422, 23.691], [1.724, 1.045, 15.771], [2.237, 2.819, 19.992], [7.512, 9.353, 21.87], [5.874, 8.068, 19.95], [7.492, 6.573, 19.605], [7.843, 0.168, 14.932], [5.754, 1.616, 23.64], [7.584, 7.834, 17.994], [2.258, 6.864, 23.629], [0.565, 6.294, 19.63], [5.759, 6.867, 23.631], [4.008, 5.571, 23.259], [5.926, 9.136, 18.17], [4.006, 4.098, 21.871], [9.257, 9.67, 23.692], [9.261, 1.614, 23.64], [2.088, 9.186, 18.422], [9.192, 8.008, 20.033], [4.037, 6.733, 19.522], [2.257, 1.612, 23.642], [9.363, 8.958, 18.24], [5.757, 4.426, 23.685], [3.936, 1.614, 19.584], [7.267, 5.348, 17.888], [2.024, 4.844, 16.036], [2.257, 2.981, 22.166], [0.509, 6.823, 21.676], [4.01, 6.824, 21.676], [2.262, 9.669, 23.687], [10.338, 0.601, 15.198], [9.262, 6.865, 23.633], [5.504, 0.396, 19.065], [2.533, 0.265, 19.505], [0.509, 1.571, 21.684], [2.425, 5.487, 19.524], [4.017, 8.353, 18.207], [9.257, 2.984, 22.165], [2.484, 4.171, 17.844], [4.006, 1.572, 21.684], [5.762, 8.235, 22.157], [9.159, 5.438, 19.621], [4.012, 0.319, 23.267], [4.014, 9.351, 21.873], [9.204, 2.475, 20.005], [7.426, 1.556, 19.438], [0.509, 4.098, 21.874], [0.515, 4.427, 18.53], [1.804, 8.726, 13.314], [2.488, 10.236, 13.934], [8.584, 2.025, 15.812], [9.148, 4.222, 17.984], [6.365, 9.494, 14.63], [3.098, 2.031, 14.712], [7.869, 10.387, 18.393], [9.277, 9.509, 14.674], [8.992, 3.224, 14.202], [2.988, 3.036, 11.788], [2.239, 5.743, 14.501], [7.877, 8.364, 14.148], [6.037, 8.603, 16.152], [6.552, 5.688, 14.527], [7.796, 6.665, 15.91], [4.242, 5.454, 17.848], [3.986, 5.939, 14.295], [1.534, 7.478, 14.555], [4.148, 0.855, 13.84], [9.263, 5.012, 16.455], [3.151, 8.113, 12.304], [7.255, 2.8, 17.845]]}, "structure_after_r2SCAN": {"cell_angstrom": [10.5, 10.5, 29.0], "elements": "O O O Si O Si O Si O O O Si Si O Si O Si O O Si O O O Si Si O O O Si Si O Si O Si O Si O Si O Si O O Si O Si O O O O Si O O O O O O O O O O Si O Si O Si O O O O O Si O O O O O Hf O Hf Hf Hf Hf O O O O Hf O O Hf O O Hf O O Hf O O Hf O O O Hf O O O O Hf O Hf Hf O O O Hf O Hf O Hf O Hf O O Hf O O O O O O O O O O Hf Hf O Hf O Hf O O Hf O O Ti O Ho Ti Ti O O Ti O O Ti O O O Ho O O O Ti O O O", "tags": "00010110010111000001011011011100011010101001101101001010110000110101000111112111221121212222221222112111212122122211121211122221211211212212211211111111111111111111111", "positions_angstrom": [[5.747, 2.725, 7.652], [1.735, 3.892, 5.683], [0.318, 4.396, 7.83], [6.435, 2.876, 9.136], [6.294, 5.914, 7.512], [4.699, 3.203, 11.71], [1.52, 4.175, 10.192], [0.259, 4.372, 6.202], [9.318, 0.576, 5.422], [5.195, 1.817, 12.373], [5.131, 6.697, 5.416], [9.63, 8.868, 11.384], [0.566, 5.069, 9.269], [0.288, 3.234, 12.3], [8.843, 1.992, 6.082], [10.344, 5.91, 5.799], [7.461, 5.685, 8.614], [9.013, 8.357, 6.062], [1.593, 8.544, 7.786], [4.959, 8.354, 11.865], [6.5, 4.325, 5.461], [5.18, 8.741, 10.275], [10.571, 9.258, 12.702], [5.953, 2.95, 6.063], [1.355, 8.084, 9.28], [5.753, 7.016, 12.281], [3.918, 0.04, 8.649], [9.704, 5.29, 10.065], [8.633, 5.947, 11.065], [4.095, 8.93, 9.06], [9.634, 3.344, 5.592], [9.035, 6.769, 6.264], [1.346, 0.962, 8.454], [1.665, 3.949, 11.793], [5.308, 4.457, 12.507], [6.416, 5.857, 5.883], [0.155, 8.776, 10.12], [2.049, 9.017, 6.303], [7.207, 1.534, 9.712], [10.226, 0.905, 8.485], [7.357, 6.318, 10.098], [4.352, 7.884, 7.755], [3.193, 3.701, 6.411], [1.27, 6.504, 9.173], [5.552, 5.802, 13.382], [0.735, 9.336, 5.446], [2.752, 8.553, 9.895], [5.607, 0.553, 14.989], [9.304, 1.963, 7.651], [8.401, 1.094, 10.744], [8.743, 6.346, 7.836], [9.842, 10.011, 7.758], [8.506, 4.812, 12.197], [4.4, 3.028, 5.498], [5.436, 9.552, 12.875], [3.531, 5.275, 6.892], [1.811, 5.261, 12.744], [9.112, 7.37, 11.65], [7.236, 1.981, 5.747], [2.794, 10.474, 6.411], [9.833, 9.723, 6.158], [7.792, 6.409, 5.308], [9.193, 3.392, 12.696], [8.429, 2.137, 11.958], [3.943, 6.858, 6.519], [9.842, 1.158, 10.007], [7.516, 4.09, 8.931], [8.446, 9.997, 11.224], [2.828, 7.73, 5.705], [3.059, 2.506, 7.534], [2.815, 0.906, 7.763], [5.248, 3.264, 10.17], [0.481, 10.552, 18.298], [4.45, 2.947, 17.743], [9.999, 2.736, 17.224], [2.599, 8.0, 19.793], [0.828, 5.655, 22.969], [6.08, 5.567, 19.618], [6.053, 4.207, 18.094], [0.82, 1.986, 18.874], [2.578, 8.319, 21.864], [7.826, 5.656, 22.969], [1.974, 2.325, 17.177], [0.909, 7.843, 17.882], [7.828, 6.908, 21.385], [9.667, 8.668, 15.959], [9.577, 8.319, 21.867], [6.107, 2.881, 19.759], [7.825, 4.184, 21.581], [6.074, 3.068, 21.871], [0.826, 9.434, 21.581], [9.575, 4.508, 23.396], [7.828, 0.403, 22.975], [7.825, 1.657, 21.393], [2.663, 10.125, 16.363], [0.827, 0.402, 22.975], [6.081, 9.756, 23.396], [2.577, 4.505, 23.398], [1.916, 1.17, 15.542], [2.54, 2.906, 19.696], [7.829, 9.436, 21.578], [6.191, 8.133, 19.668], [7.841, 6.613, 19.328], [8.073, 0.238, 14.554], [6.072, 1.7, 23.347], [7.886, 7.879, 17.742], [2.575, 6.948, 23.336], [0.955, 6.447, 19.349], [6.076, 6.95, 23.338], [4.325, 5.655, 22.967], [6.249, 9.212, 17.911], [4.323, 4.182, 21.578], [9.575, 9.754, 23.399], [9.578, 1.698, 23.347], [2.426, 9.284, 18.115], [9.506, 8.132, 19.754], [4.392, 6.808, 19.223], [2.574, 1.695, 23.349], [9.68, 9.058, 17.964], [6.074, 4.51, 23.393], [4.242, 1.682, 19.305], [7.701, 5.3, 17.585], [2.277, 4.947, 15.816], [2.574, 3.065, 21.874], [0.826, 6.907, 21.383], [4.327, 6.908, 21.383], [2.579, 9.753, 23.394], [10.519, 0.655, 15.049], [9.579, 6.948, 23.341], [5.818, 0.426, 18.893], [2.836, 0.347, 19.213], [0.826, 1.655, 21.392], [2.802, 5.574, 19.278], [4.333, 8.433, 17.912], [9.575, 3.067, 21.872], [2.839, 4.264, 17.594], [4.324, 1.656, 21.391], [6.079, 8.319, 21.864], [9.551, 5.587, 19.316], [4.329, 0.402, 22.974], [4.331, 9.435, 21.58], [9.483, 2.503, 19.698], [7.682, 1.603, 19.154], [0.827, 4.182, 21.581], [0.908, 4.616, 18.249], [2.01, 8.861, 13.141], [2.672, 10.409, 13.694], [8.637, 1.943, 15.77], [9.646, 4.564, 17.542], [6.621, 9.542, 14.386], [3.376, 2.152, 14.609], [8.162, 10.488, 17.995], [9.52, 9.599, 14.441], [8.954, 3.282, 14.255], [3.07, 3.136, 11.83], [2.415, 5.941, 14.352], [8.112, 8.404, 13.935], [6.341, 8.644, 15.918], [6.725, 5.743, 14.447], [8.062, 6.833, 15.662], [4.587, 5.523, 17.542], [4.162, 6.134, 14.17], [1.746, 7.701, 14.453], [4.388, 0.944, 13.756], [9.8, 5.562, 16.145], [3.372, 8.147, 12.236], [7.323, 2.639, 17.493]]}, "notes_on_the_results": {"known_limit": "Where our DFT code holds a lanthanide's 4f shell in the core, it uses pslibrary's PAW files with an added f projector. That projector was set by agreement with VASP, so a repeat in VASP isn't wholly independent. "}, "run_times": ["melt and quench of 2 cells with the learned potential PET-MAD, 64 runs (167 atoms): 1,998 to 6,622 s each on 4 vCPUs (AMD EPYC, Intel Xeon).", "r²SCAN relaxation in our DFT code, 128 runs (167 atoms): 124 to 1,223 s each on 16 vCPUs (AMD EPYC, Intel Xeon).", "HSE06 single point in our DFT code, 4 runs (167 atoms): 518 to 1,206 s each on 16 vCPUs (AMD EPYC, Intel Xeon)."]}